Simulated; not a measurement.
{"formula": "Sc2IrO6", "space_group": "P4_2/mnm", "property": "surface energy and band edges", "of": {"face": "(0 0 1)", "termination": "Sc, with 2 O at 0.13 Å beneath it as cut"}, "method": {"name": "r²SCAN on a slab, with HSE06 for the band edges that are marked so", "program": "dft", "known_error": "Magnets with a gap are untested, and on ten faces of other crystals ionisation energies were on average 0.8 eV too low in r²SCAN and 0.4 eV off in HSE06, and up to 1.7 and 1.1 too low."}, "notes": ["The slab was started in the crystal's magnetic order, and no other was tried at the face.", "The moments are sizes, for each element's outermost atoms, however deep those lie. Each is within a sphere whose radius is about 0.4 of its atom's shortest bond, so a change in that bond at the face changes the value by that alone.", "The cut breaks 17.8 Sc–O (2.11 Å) bonds per nm², for the two new faces together.", "The slab's atoms weren't shaken in DFT, so any distortion that orders the orbitals at the face may have been missed. In our tests with a U on six faces whose ions have a choice of orbitals, shaking lowered two surface energies, by 12 and 23%.", "The slab is bare and stoichiometric. A learned potential (PET-OMat) chose its cut and starting positions, from which r²SCAN relaxed it, with its middle held. A reconstruction may have been missed.", "The remaining notes are on the crystal's structure and ground state.", "The ground state's band edges weren't searched for again with spin–orbit coupling, so its gap with that may be too wide. The ground state's two gaps alone don't show whether spin–orbit coupling has inverted the bands.", "The magnetic orders were compared without spin–orbit coupling, which is strong on Ir, and can change which is lowest.", "r²SCAN can choose the wrong magnetic order, or give one to a crystal that really has none."], "caution": "Some of these results are doubtful; see the notes after them.", "structure": {"cell": {"a": 4.741, "c": 9.351}, "sites": [["Sc", "4e", 0, 0, 0.3332], ["Ir", "2a", 0, 0, 0], ["O", "4f", 0.2887, 0.2887, 0], ["O", "8j", 0.3097, 0.3097, 0.3467]], "relaxed_in": "r²SCAN", "starting_structure": "a calculated one from the Alexandria database", "slab": {"atoms": 108, "thickness_A": 28.1, "surface_cell": {"a": 6.7, "b": 6.7, "gamma": 90.0}}}, "values": {"surface_energy_J_per_m2": 1.54, "ionisation_energy_eV": 4.27, "electron_affinity_eV": 3.93, "ionisation_energy_hse06_eV": 5.05, "electron_affinity_hse06_eV": 3.53, "gap_at_face_eV": 0.34, "tensile_surface_stress_averaged_over_directions_N_per_m": 1.2, "outer_atoms_move_out_from_slab_middle_A": {"Sc": -0.21}, "moment_within_spheres_of_topmost_atoms_μB": {"Ir": 1.03}, "their_moment_within_spheres_in_the_crystal_μB": {"Ir": 1.1}}, "ground_state": {"method": "r²SCAN", "program": "dft", "energy_above_hull_meV_per_atom": 47, "magnetic_order": "antiferromagnetic"}, "notes_on_the_results": {"notes": ["The values leave out spin–orbit coupling, which takes the crystal's gap from 0.34 to 0.26 eV, and can move both band edges. If it inverts the bands, the real face may have states that cross the gap.", "The remaining notes are on the crystal's structure and ground state.", "Without a U, the gap in r²SCAN of a compound with moments on an open d shell can be several times too narrow."]}, "run_times": {"this_property": ["The learned potential PET-OMat, first guess at the structure, which DFT may not use (36 atoms): 17 s on 4 vCPUs (Intel Xeon).", "The learned potential PET-OMat, screening and relaxations of candidate slabs, 5 runs: from 8 s (at most 96 atoms) to 20 min (at most 200 atoms, 9 faces) on 16 vCPUs, summing to 31 min.", "r²SCAN relaxation in a fixed cell, 7 runs (spin-polarised, cell with vacuum): from 70 s (72 atoms, 16 k-points, 5 steps) to 7.6 min (180 atoms, 9 k-points, 6 steps) on 16 vCPUs, summing to 25 min.", "r²SCAN single point, 10 runs (spin-polarised): from 35 s (72 atoms, 9 k-points, cell with vacuum) to 9.4 min (108 atoms, 54 k-points, cell with vacuum) on 16 vCPUs, summing to 27 min.", "r²SCAN single point, 2 runs (36 atoms, spin-polarised): 37 s (100 k-points) and 40 s (72 k-points) on 4 vCPUs (AMD EPYC).", "r²SCAN single point with band energies, 5 runs (spin-polarised): from 9 s (36 atoms, 3×3×3 k-mesh, bands at 1 k-point) to 12 min (180 atoms, 9 k-points, bands at 12 k-points, cell with vacuum) on 16 vCPUs (Intel Xeon), summing to 30 min.", "HSE06 single point with band energies (36 atoms, 3×3×3 k-mesh, bands at 8 k-points, spin-polarised): 67 s on 32 vCPUs (AMD EPYC).", "HSE06 single point, 3 runs (spin-polarised, cell with vacuum): from 7.1 min (108 atoms, 4 k-points) to 11 min (72 atoms, 9 k-points) on 16 vCPUs, summing to 26 min.", "Together these used 37 vCPU-hours.", "These runs were for 3 cuts of its faces together."]}}